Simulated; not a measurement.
{"formula": "Ag3F4", "space_group": "I4/mmm", "property": "magnetic ordering temperature, exchange couplings and magnons", "method": {"name": "r²SCAN linear response, with a classical Monte Carlo", "program": "The DFT code and UppASD 6.0.2"}, "notes": ["These values belong to the calculated collinear order, which may well not be the real one, and another order would have others.", "The spins are turned slightly, with all the electrons free to relax, and the energy is mapped on E = −Σ J e·e over pairs of unit vectors, so a positive J favours parallel spins.", "The Curie–Weiss temperature is much rougher than an ordering temperature, and can have the wrong sign where couplings compete.", "A coupling's neighbours are the number of such pairs that an atom of its first site has, on average.", "An element's sites are numbered as they come in the structure.", "The remaining notes are on the crystal's structure and ground state.", "Without a U, r²SCAN can turn an insulating oxide or halide with moments into a metal.", "r²SCAN can give a metal moments that are too large, or that the real one lacks, and can choose the wrong order."], "caution": "Some of these results are doubtful; see the notes after them.", "structure": {"cell": {"a": 4.75, "c": 9.204}, "sites": [["Ag", "2a", 0, 0, 0], ["Ag", "4d", 0, 0.5, 0.25], ["F", "4c", 0, 0.5, 0], ["F", "4e", 0, 0, 0.2601]], "relaxed_in": "r²SCAN", "starting_structure": "a calculated one from the Alexandria database"}, "values": {"curie_temperature_K": 95, "mean_field_temperature_K": 216, "curie_weiss_temperature_K": 161, "model_keeps_the_order": true, "magnon_bandwidth_meV": 1660, "mean_spins_with_what_they_induce_μB": {"Ag1": 0.19, "Ag2": 0.3, "F1": 0.07}, "chief_couplings": [{"pair": "Ag2–F1", "distance_Å": 2.3, "neighbours": 2, "J_meV": 17.6}, {"pair": "Ag2–F1", "distance_Å": 4.07, "neighbours": 8, "J_meV": 0.11}, {"pair": "Ag1–F1", "distance_Å": 2.37, "neighbours": 4, "J_meV": 10.6}, {"pair": "Ag1–Ag2", "distance_Å": 3.31, "neighbours": 8, "J_meV": -3.0}, {"pair": "Ag2–Ag2", "distance_Å": 3.36, "neighbours": 4, "J_meV": 0.4}, {"pair": "Ag2–Ag2", "distance_Å": 4.6, "neighbours": 2, "J_meV": 13.8}, {"pair": "Ag2–Ag2", "distance_Å": 4.75, "neighbours": 4, "J_meV": 6.8}, {"pair": "Ag2–Ag2", "distance_Å": 9.2, "neighbours": 2, "J_meV": -2.8}, {"pair": "F1–F1", "distance_Å": 3.36, "neighbours": 4, "J_meV": 0.04}, {"pair": "Ag1–Ag1", "distance_Å": 4.75, "neighbours": 4, "J_meV": 8.4}]}, "ground_state": {"method": "r²SCAN", "program": "dft", "energy_above_hull_meV_per_atom": 61, "magnetic_order": "ferromagnetic", "kind_of_order_is_decided_in_this_method": false}, "notes_on_the_results": {"notes": ["No d or f shell in it has a moment of over 0.25 μB, so the model takes the atoms with the largest moments for its spins. Such moments needn't act as rigid spins, so its temperatures may be far off.", "An oxide or a halide without a gap is often a false metal, whose couplings can be far from the real crystal's.", "In this calculation it is a metal. Divalent silver is like divalent copper, for which KCuF₃ came out over four times too warm, and it has hardly been tested here.", "All of one atom's couplings add up to: Ag1 +40.1, Ag2 +59.5, F1 +51.5 meV. The model fades them out between 12 and 24 Å, and each sum is of the faded ones, though the chief couplings are given whole. Couplings that aren't listed change these sums markedly.", "In the model this order is stable against every small turn, so no spiral, canting or other order lies lower.", "Moments this small change their size as they turn, which the model leaves out, so the temperatures may be wrong by a factor of two or more. Couplings that oppose this order cancel 41% of those that favour it. The Monte Carlo's figure is sensitive to errors in that share.", "The magnons are from linear spin-wave theory without anisotropy, and the stiffness D of ħω = Dq² is 292 meV Å², the geometric mean of three principal values that run from 230 to 330. That is an exchange stiffness A of 1.1 pJ/m. But the long waves depend too much on distant couplings for that to be given as a value. The higher magnons would be broadened by the electrons' spin flips. The model holds these small moments at a fixed size, so its magnons may be far off.", "The response is on a k-mesh of 864 points, with a smearing of 0.1 eV.", "A metal's distant couplings converge slowly. In our test on 142 metals of up to 16 atoms, by the force theorem, a k-mesh 1.5 times as fine, with the couplings faded out by 36 Å, changed the mean-field temperature by a median 1%. It changed those stiffnesses and magnon speeds that we would give as values by a median 3%, and one in ten by over 14%, and it reversed the order's stability against small turns in 9 of the metals.", "The remaining notes are on the crystal's structure and ground state.", "The crystal lies 61 meV per atom above another structure of this formula, one built by analogy with a form of ErAg₅F₈, in space group I-42d.", "The magnetic order is undecided, since the lowest states are too close to rank with confidence.", "The Ag ions lie on a symmetry axis and, by a rough count from the net moment, may have their d level partly filled, and no run started from a Jahn–Teller distortion that alternates from ion to ion. So r²SCAN could have missed a gap that needs such a distortion, or an order of the orbitals or charges."]}, "run_times": {"this_property": ["r²SCAN single point (7 atoms, 128 k-points, spin-polarised, light settings): 6 s on 4 vCPUs (Intel Xeon).", "r²SCAN single point with exchange couplings (7 atoms, 864 k-points, spin-polarised): 8.0 min on 8 vCPUs (Intel Xeon).", "UppASD, classical Heisenberg Monte Carlo temperature scan with the model's ground state and spin waves (5 spins and 7,022 couplings per cell, supercells of some thousands of spins): 5.0 min on 4 vCPUs (AMD EPYC).", "Together these used 84 vCPU-minutes."]}}